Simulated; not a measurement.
{"film": "amorphous In–Zn oxide (In:Zn = 2:1)", "defect": "one added O", "method": "Plane-wave PAW DFT in our DFT code, at the one k-point (¼, ¼, ¼) and at the film's own fixed lattice. r²SCAN found the structures, with the middle of a smooth cutoff at 330 eV in the searches and then at 540 eV. HSE06, DD-PBE0 and HISS are single points at those structures, at 510 eV. DD-PBE0 has 1/ε∞ = 0.246 of exact exchange, by the film's calculated ε∞, and HISS is a double range-separated hybrid. An even number of electrons was relaxed without spin, and then tested for a lower magnetic state in r²SCAN, but in the hybrids only at a peroxide's saddles with a narrow gap. \"HSE06, relaxed\" is no single point, but has each structure converged again in HSE06. At each charge DFT relaxed starting structures about the site. Where a first round of those gave a form of the wanted sort, with an even number of electrons, a learned potential proposed more. The lowest form of that sort was taken, which needn't be the lowest in the cell. Where hops were searched, it then settled, step by step, into any lower minimum that it reaches with its charge kept, either over less than 0.2 eV or, if that minimum is no hop away, by a way no higher than its lowest hop. The film wasn't annealed about it. At −2 the added O is an oxide ion like the rest, and is taken to be the one that is left over when all O are matched to the perfect film's sites by the least movement. At 0 two O are bonded, as a peroxide. The first starts lay within about 3.5 Å of the chosen O, and were followed wherever they relaxed to. The charge −1, which has one hole within 4.2 Å of the added O, was searched from their forms. A single hole counts as trapped if two atoms have at least 0.45 of its spin in r²SCAN, by Hirshfeld's moments. r²SCAN tends to spread a hole, and to distort the film too little about it. It may find none where a hybrid would, and the hybrids' single points may bind one too weakly. That, or a missed form, would make the correlation energy U too low. So a hole was also relaxed in HSE06 directly, with the metals pushed back from one O near the defect, and the spin set there. It began from r²SCAN's lowest minimum, or from the form with no hole, and r²SCAN's starts may include its result. In \"HSE06, relaxed\", levels and comparisons between sites take the lower of the two forms, unless that hole went over 4.2 Å away. Where it's over 0.1 eV the lower, those comparisons leave out the other methods' values that involve this charge, as a film's means always do. They leave out those values in every method where HSE06's hole didn't stay at the defect, and r²SCAN's lies over 0.2 eV above one that spread or went elsewhere. A formation energy has the Fermi level at the same method's conduction edge, counts O from ½O₂ at rest, and has Kumagai and Oba's correction for a charge's images. A level (q/q′) is the Fermi level at which those charges' lowest forms tie. Unless they say otherwise, levels are counted from the same method's conduction edge in the perfect cell, with its atoms at rest, so a positive one is in the band. The valence edge is that cell's highest filled level, and a level under it means that the holes would rather be in the band. Two charges' forms may lie at different places, and what is calculated from both then includes the energy of that move. A site that has no such form, as one that traps nothing, has no value. Two sites that lead to one form count once. Each quantity is over the sites that have it in all the methods shown, if there are at least four, and a method that lacks over a fifth of its sites isn't shown. Any groups are by the metals about the defect's anion, or for a level or a filling about the O that was taken out.", "film's_making": "The film is modelled by 8 cubic, periodic and stoichiometric cells of 168 atoms, with no surface and no hydrogen of their own. A learned potential cooled each from a melt, at 30 K/ps from 1,900 to 700 K, at no pressure. Most compositions were cooled more slowly, but those like this one then tend to crystallise. r²SCAN relaxed the cells to zero pressure, though a cube keeps a shear stress of about 1 GPa, and aged them: it put a vacancy (neutral, and +2) or a proton at each O, or a hydride beside each metal atom, relaxed, undid that and relaxed again, and kept any form that was over 0.04 eV lower with no O–O or metal–metal bond. A wider search can still find lower ones. A sputtered or ALD film isn't made so, and its structure may differ.", "known_errors": {"levels": "At 30 sites of ten such defects in three compositions, r²SCAN's search was repeated with up to twice the starts and other random shakes. Of their 55 forms, 51 kept their energy within 0.05 eV. The other four differed by 0.3 to 0.5 eV (20 to 35% of r²SCAN's mean gap), two each way, so a search can miss a lower form. In cells four times as large, relaxed again in r²SCAN at the lower cutoff and with no new search, 55 formation energies moved by 0.13 eV, and 39 levels by 0.12 (root mean squares; both about 9% of that gap). Those of charged added O, of two holes and of two trapped electrons moved by up to 0.5. At the same structures, 16 r²SCAN levels differed in VASP by 0.04 eV, and 47 formation energies by 0.08 (root mean squares; 3 and 6% of that gap). From each method's conduction edge, 27 two-electron levels of added O, and of N, F or Cl in an O's place, lay on average 0.60 eV higher in r²SCAN than in the RPA with G₀W₀'s edge, and 0.42 higher in HSE06 (20 and 14% of G₀W₀'s gap). DD-PBE0's and HISS's differed from the RPA's by 2 and 4% of it (root mean squares)."}, "lab_check": {"levels": "No energy or level of this defect in an amorphous film was compared with a measurement, so those and their trends with composition are unchecked. We found no sound measured energy of a peroxide of In, Ga or Zn. In crystals, the enthalpies of making Li₂O₂, SrO₂ and BaO₂ from their metals' oxides and O₂ were compared with measured ones, at 298 K and with r²SCAN's harmonic modes. HSE06's were too high by 0.29 eV for each added O (a root mean square; 49% of their size), which misses our bar of 0.2 eV, DD-PBE0's by 49%, HISS's by 41% and r²SCAN's by 27%. HSE06's changes between metals were off by 17% of the measured changes, within our bar of 50%. HSE06's gap of amorphous InGaZnO₄ is 21% under measured ones, and DD-PBE0's and HISS's are 8 to 9% over."}, "density_g/cm³": 6.48, "sites": "16 in 8 cells, each an O that was chosen at random, apart from its cell's others", "of_which_are_in_a_lower_form_of_their_cell,_to_which_the_defect_led,_and_needn't_be_typical": 4, "of_which_had_their_hops_searched,_and_so_could_settle_lower": 15, "mean_gap_eV": {"r²SCAN": 0.87, "HSE06": 1.91, "DD-PBE0": 2.56, "HISS": 2.8}, "sites_with_a_form_from_r²SCAN's_search,_by_charge": {"0": 16, "−1": 16, "−2": 16}, "sites_with_both_even_charges,_by_the_stablest_at_the_conduction_edge": {"r²SCAN": {"−2": 16}, "HSE06": {"−2": 16}, "DD-PBE0": {"−2": 16}, "HISS": {"−2": 16}, "HSE06, relaxed": {"−2": 14}}, "the level (0/−2) from the conduction edge, in eV": {"sites": 14, "mean": {"r²SCAN": -0.5, "HSE06": -0.6, "DD-PBE0": -0.89, "HISS": -1.02, "HSE06, relaxed": -0.64}, "standard_deviation": {"r²SCAN": 0.18, "HSE06": 0.18, "DD-PBE0": 0.18, "HISS": 0.18, "HSE06, relaxed": 0.18}, "least": {"r²SCAN": -0.74, "HSE06": -0.89, "HISS": -1.34, "HSE06, relaxed": -0.92}, "most": {"r²SCAN": -0.27}}, "the level (0/−1) from the conduction edge, in eV": {"sites": 15, "mean": {"HSE06, relaxed": -0.24}, "standard_deviation": {"HSE06, relaxed": 0.31}, "most": {"HSE06, relaxed": 0.25}}, "the level (−1/−2) from the conduction edge, in eV": {"sites": 12, "mean": {"HSE06, relaxed": -1.04}, "standard_deviation": {"HSE06, relaxed": 0.21}, "least": {"HSE06, relaxed": -1.41}}, "the level (0/−2) over the valence edge, in eV": {"sites": 14, "mean": {"HSE06": 1.31, "HISS": 1.78, "HSE06, relaxed": 1.35}, "standard_deviation": {"HISS": 0.16, "HSE06, relaxed": 0.16}, "least": {"HSE06": 1.07, "DD-PBE0": 1.42, "HISS": 1.52, "HSE06, relaxed": 1.09}}, "the level (0/−1) over the valence edge, in eV": {"sites": 15, "mean": {"HSE06, relaxed": 1.75}, "most": {"HSE06, relaxed": 2.18}}, "the level (−1/−2) over the valence edge, in eV": {"sites": 12, "mean": {"HSE06, relaxed": 0.96}, "standard_deviation": {"HSE06, relaxed": 0.21}, "least": {"HSE06, relaxed": 0.65}, "most": {"HSE06, relaxed": 1.31}}, "the correlation energy U, which is the second electron's level less the first's, in eV": {"sites": 14, "mean": {"HSE06, relaxed": -0.8}, "standard_deviation": {"HSE06, relaxed": 0.39}, "least": {"HSE06, relaxed": -1.49}}, "the formation energy at charge 0, in eV": {"sites": 15, "mean": {"r²SCAN": 0.61, "HSE06": 0.76, "DD-PBE0": 0.75, "HISS": 0.61}, "standard_deviation": {"r²SCAN": 0.19, "HSE06": 0.2, "DD-PBE0": 0.2, "HISS": 0.22, "HSE06, relaxed": 0.19}, "least": {"r²SCAN": 0.37, "HSE06": 0.54, "DD-PBE0": 0.53, "HISS": 0.33, "HSE06, relaxed": 0.54}}, "the formation energy at charge −1, in eV": {"sites": 13, "mean": {"HSE06, relaxed": 0.53}, "standard_deviation": {"HSE06, relaxed": 0.21}, "least": {"HSE06, relaxed": 0.19}, "most": {"HSE06, relaxed": 0.81}}, "the formation energy at charge −2, in eV": {"sites": 12, "mean": {"r²SCAN": -0.4, "HSE06": -0.45, "DD-PBE0": -1.04, "HISS": -1.42, "HSE06, relaxed": -0.52}, "least": {"HSE06": -1.04, "DD-PBE0": -1.62, "HISS": -2.05, "HSE06, relaxed": -1.1}, "most": {"r²SCAN": -0.04, "HSE06": -0.01, "DD-PBE0": -0.6}}}